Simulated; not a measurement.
{"formula": "Ag7SiF12", "space_group": "R-3", "property": "phonon spectrum", "method": {"name": "harmonic phonons by finite displacements in r²SCAN", "program": "Our DFT code for the forces and phonopy 4.13 for the interpolation, with our own scripts for the force constants and sums", "known_error": "In our tests of r²SCAN, 11 of 136 crystals with a measured structure had an imaginary mode, and in 7 crystals whose lowest mode was at 20i to 73i cm⁻¹, VASP's lay within 9 cm⁻¹ of it."}, "notes": ["The force constants are from frozen waves at 4 distinct wavevectors, on a superlattice that is at least 12 Å across.", "The electrons are smeared by 0.15 eV, which weakens any anomaly that comes from the Fermi surface.", "The zone's boundary is listed only where a wave doubles the cell.", "The k-points can move a metal's low modes far: in our tests a denser mesh raised one by half in one metal, and made a large imaginary one real in another.", "The spectrum is that of this magnetic state, and weak moments that the real metal lacks could hide an instability.", "The dispersion's lines are in the reciprocal axes of the conventional cell, and run from Γ up to the wave that doubles the primitive cell. A point with * is interpolated, which is least sure for the lowest branches, and can make a real mode imaginary.", "A negative frequency is an imaginary one.", "Wavevectors q are in the reciprocal axes of the conventional cell. After ≡ comes the shortest equivalent one.", "The remaining notes are on the crystal's structure and ground state.", "Without a U, r²SCAN can turn an insulating oxide or halide with moments into a metal.", "r²SCAN can give a metal moments that are too large, or that the real one lacks, and can choose the wrong order."], "caution": "Some of these results are doubtful; see the notes after them.", "structure": {"cell": {"a": 12.475, "c": 6.453}, "sites": [["Ag", "3a", 0, 0, 0], ["Ag", "18f", -0.0059, 0.4235, 0.1749], ["Si", "3b", 0, 0, 0.5], ["F", "18f", 0.0149, 0.1169, 0.6545], ["F", "18f", 0.0611, 0.4373, 0.7884]], "relaxed_in": "r²SCAN", "starting_structure": "a calculated one from the Alexandria database"}, "values": {"has_imaginary_modes": true, "most_imaginary_frequency_cm-1": -43, "most_imaginary_at": "q = (0, 1/2, 1) ≡ (1/2, 1/2, 0)", "highest_frequency_cm-1": 721, "optical_frequencies_at_gamma_cm-1": [-40, -40, -13, -13, -11, 37, 44, 51, 51, 52, 58, 58, 68, 75, 75, 77, 79, 89, 89, 104, 104, 108, 108, 130, 139, 146, 150, 150, 164, 164, 184, 184, 207, 222, 222, 226, 241, 266, 266, 305, 305, 310, 339, 339, 371, 379, 379, 404, 454, 454, 463, 463, 481, 646, 693, 693, 708], "frequencies_at_zone_boundary_cm-1": {"q = (0, 1/2, 1) ≡ (1/2, 1/2, 0)": [-43, -38, 12, 13, 19, 20, 35, 35, 37, 40, 48, 54, 54, 56, 58, 68, 75, 80, 82, 87, 94, 95, 98, 100, 104, 109, 130, 135, 141, 149, 161, 163, 164, 177, 178, 206, 207, 212, 222, 240, 266, 267, 297, 311, 328, 338, 356, 359, 379, 380, 404, 453, 454, 462, 464, 481, 646, 694, 695, 707], "q = (1/2, 0, 1/2)": [-40, -39, -21, -12, 24, 26, 33, 37, 40, 46, 50, 52, 62, 65, 67, 68, 74, 81, 84, 86, 89, 98, 100, 104, 107, 110, 114, 141, 145, 151, 154, 162, 165, 174, 184, 203, 207, 230, 230, 241, 261, 262, 299, 315, 321, 342, 350, 361, 381, 381, 397, 453, 454, 463, 464, 490, 646, 691, 692, 721], "q = (0, 0, 3/2) ≡ (0, 1, 1/2)": [-38, -38, 27, 29, 29, 30, 30, 36, 52, 52, 59, 59, 65, 69, 73, 73, 75, 84, 84, 86, 86, 89, 100, 100, 100, 112, 113, 142, 142, 150, 150, 151, 162, 188, 188, 198, 198, 206, 214, 240, 262, 262, 310, 320, 320, 350, 350, 353, 381, 381, 398, 454, 454, 465, 465, 490, 646, 693, 693, 720]}, "dispersion_cm-1": {"(ζ, 0, 0)": {"ζ = 0": [-40, -40, -13, -13, -11, 0, 0, 0, 37, 44, 51, 51, 52, 58, 58, 68, 75, 75, 77, 79, 89, 89, 104, 104, 108, 108, 130, 139, 146, 150, 150, 164, 164, 184, 184, 207, 223, 223, 226, 241, 266, 266, 305, 305, 310, 339, 339, 371, 379, 379, 404, 453, 453, 463, 463, 481, 646, 693, 693, 708], "ζ = 3/4*": [-40, -38, -12, 12, 22, 30, 31, 35, 37, 40, 45, 49, 51, 61, 67, 69, 73, 74, 79, 84, 95, 98, 99, 101, 105, 107, 130, 136, 141, 145, 161, 165, 166, 176, 188, 194, 206, 212, 225, 240, 266, 267, 297, 313, 322, 347, 349, 361, 379, 379, 404, 454, 454, 463, 463, 481, 646, 694, 695, 707], "ζ = 3/2": [-43, -38, 12, 13, 19, 20, 35, 35, 37, 40, 48, 54, 54, 56, 58, 68, 75, 80, 82, 87, 94, 95, 98, 100, 104, 109, 130, 135, 141, 149, 161, 163, 164, 177, 178, 206, 207, 212, 222, 240, 266, 267, 297, 311, 328, 338, 356, 359, 379, 380, 404, 453, 454, 462, 464, 481, 646, 694, 695, 707]}, "(ζ, ζ, 0)": {"ζ = 0": [-40, -40, -13, -13, -11, 0, 0, 0, 37, 44, 51, 51, 52, 58, 58, 68, 75, 75, 77, 79, 89, 89, 104, 104, 108, 108, 130, 139, 146, 150, 150, 164, 164, 184, 184, 207, 223, 223, 226, 241, 266, 266, 305, 305, 310, 339, 339, 371, 379, 379, 404, 453, 453, 463, 463, 481, 646, 693, 693, 708], "ζ = 1/3*": [-43, -39, -5, 7, 14, 24, 26, 37, 39, 40, 45, 52, 52, 56, 63, 67, 69, 77, 82, 84, 94, 97, 99, 102, 104, 110, 130, 135, 143, 148, 158, 163, 164, 179, 185, 203, 209, 216, 223, 241, 266, 267, 297, 310, 326, 339, 348, 365, 379, 379, 404, 453, 454, 462, 464, 481, 646, 693, 695, 707], "ζ = 1/2": [-43, -38, 12, 13, 19, 20, 35, 35, 37, 40, 48, 54, 54, 56, 58, 68, 75, 80, 82, 87, 94, 95, 98, 100, 104, 109, 130, 135, 141, 149, 161, 163, 164, 177, 178, 206, 207, 212, 222, 240, 266, 267, 297, 311, 328, 338, 356, 359, 379, 380, 404, 453, 454, 462, 464, 481, 646, 694, 695, 707]}, "(0, 0, ζ)": {"ζ = 0": [-40, -40, -13, -13, -11, 0, 0, 0, 37, 44, 51, 51, 52, 58, 58, 68, 75, 75, 77, 79, 89, 89, 104, 104, 108, 108, 130, 139, 146, 150, 150, 164, 164, 184, 184, 207, 223, 223, 226, 241, 266, 266, 305, 305, 310, 339, 339, 371, 379, 379, 404, 453, 453, 463, 463, 481, 646, 693, 693, 708], "ζ = 3/4*": [-38, -38, 10, 10, 22, 25, 27, 27, 40, 40, 50, 50, 55, 62, 72, 72, 74, 77, 82, 82, 88, 94, 94, 108, 109, 109, 125, 142, 142, 149, 154, 170, 170, 176, 185, 185, 216, 216, 234, 241, 264, 264, 294, 318, 318, 350, 350, 357, 380, 380, 400, 453, 453, 463, 463, 486, 646, 693, 693, 714], "ζ = 3/2": [-38, -38, 27, 29, 29, 30, 30, 36, 52, 52, 59, 59, 65, 69, 73, 73, 75, 84, 84, 86, 86, 89, 100, 100, 100, 112, 113, 142, 142, 150, 150, 151, 162, 188, 188, 198, 198, 206, 214, 240, 262, 262, 310, 320, 320, 350, 350, 353, 381, 381, 398, 454, 454, 465, 465, 490, 646, 693, 693, 720]}}, "density_of_states": {"bin_width_cm-1": 40, "percent_of_modes": [9, 16, 14, 8, 7, 6, 5, 4, 5, 5, 1, 7, 2, 0, 0, 0, 2, 5, 0], "percent_imaginary": 5.1}, "mean_frequency_cm-1": null, "zero_point_energy_meV_per_atom": null, "vibrational_entropy_J_per_K_mol_atoms": null, "isochoric_heat_capacity_J_per_K_mol_atoms": null}, "ground_state": {"method": "r²SCAN", "program": "our DFT code", "energy_above_hull_meV_per_atom": 69, "magnetic_order": "ferromagnetic", "kind_of_order_is_decided_in_this_method": false}, "notes_on_the_results": {"notes": ["The imaginary modes weren't calculated again with more k-points, although too few can make one where the bands are steep.", "There are imaginary modes at 4 of the 4 wavevectors that were calculated. The lowest calculated mode is 43i cm⁻¹ at q = (0, 1/2, 1) ≡ (1/2, 1/2, 0). It has 84% of its kinetic energy on Ag and 15% on F, and moves the atoms mostly perpendicular to c. Ag moves furthest. So in r²SCAN the crystal would distort at 0 K, but that functional can invent such a mode in a magnetic metal. In our test it gave a stable ferromagnet (hcp Co) a mode of about 250i cm⁻¹ in two codes, where PBEsol has a real one at 266 cm⁻¹.", "The sums over the modes don't count as values, since they need every mode to be real. With every imaginary mode, which is 5.1% of all, taken as a real one of the same size, the sums over the zone give a mean frequency of 214 cm⁻¹, a zero-point energy of 39.7 meV per atom, and at 298 K an entropy of 36.8 and a heat capacity of 22.0 J/(K·mol of atoms). The lowest gap in the spectrum runs from 241 to 261 cm⁻¹.", "It's calculated as a metal, without LO–TO splitting, so if the real crystal has a gap, the top of each band of modes may be too low.", "The forces are those of its calculated ferromagnetic order at 0 K.", "The remaining notes are on the crystal's structure and ground state.", "The magnetic order is undecided, since the lowest states are too close to rank with confidence.", "The ground state's Fermi level lies about 0.3 eV below a gap of about 1.0 eV, with 1 hole between them for every 20 atoms."]}, "run_times": {"this_property": ["Our DFT code, r²SCAN single point, 97 runs (spin-polarised): from 29 s (20 atoms, 6×6×6 k-mesh) to 5.7 min (40 atoms, 108 k-points) on 16 vCPUs (AMD EPYC), summing to 6.3 h.", "phonopy, phonon spectrum and thermal properties from given force constants (20 atoms): 4 s on 4 vCPUs (AMD EPYC).", "phonopy, phonon density of states from given force constants (20 atoms): 3 s on 4 vCPUs (AMD EPYC).", "phonopy, phonon dispersion from given force constants (20 atoms): 3 s on 4 vCPUs (AMD EPYC).", "Together these used 100 vCPU-hours."]}}